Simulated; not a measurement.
{"formula": "Tb2S3", "space_group": "Pnma", "property": "electric field gradients and quadrupole couplings", "method": {"name": "r²SCAN", "program": "our DFT code", "known_error": "In our tests on 74 crystals, 83 quadrupole couplings of various elements lay typically 10% from the measured ones, and within 25% four times in five, though small ones can be far off."}, "notes": ["The gradients are for atoms at rest. Vzz is the tensor's principal value of largest size. A coupling is the size of eQVzz/h, for the isotope's tabulated quadrupole moment Q (Stone, IAEA, INDC(NDS)-0833, 2021). A site's number counts its element's sites in the structure's order.", "Any hyperfine field from the 4f moments of Tb is left out.", "The remaining notes are on the crystal's structure and ground state.", "Tb is calculated as trivalent, with its 4f electrons held in the core, so their moment and levels are left out. Its PAW file is pslibrary's, regenerated with an added f projector that was set by agreement with VASP."], "values": {"sites": {"Tb1": {"Vzz_1e21_V_per_m2": null}, "Tb2": {"Vzz_1e21_V_per_m2": null}, "S1": {"Vzz_1e21_V_per_m2": -3.02, "asymmetry": 0.46, "Vzz_axis": "towards a neighbouring Tb", "isotope": "33S", "quadrupole_coupling_size_MHz": 5.07, "highest_NQR_line_MHz": 2.62}, "S2": {"Vzz_1e21_V_per_m2": 2.03, "asymmetry": 0.32, "Vzz_axis": "at 56° to its shortest bond (to Tb)", "isotope": "33S", "quadrupole_coupling_size_MHz": 3.4, "highest_NQR_line_MHz": 1.73}, "S3": {"Vzz_1e21_V_per_m2": -2.48, "asymmetry": 0.17, "Vzz_axis": "towards a neighbouring Tb", "isotope": "33S", "quadrupole_coupling_size_MHz": 4.17, "highest_NQR_line_MHz": 2.1}}}, "structure": {"cell": {"a": 10.676, "b": 3.886, "c": 10.503}, "sites": [["Tb", "4c", 0.01, 0.25, 0.1866], ["Tb", "4c", 0.1919, 0.25, 0.504], ["S", "4c", 0.1193, 0.25, 0.9444], ["S", "4c", 0.2724, 0.25, 0.1961], ["S", "4c", 0.454, 0.25, 0.8731]], "relaxed_in": "r²SCAN", "starting_structure": "a calculated one from the Materials Project"}, "ground_state": {"method": "r²SCAN", "program": "our DFT code", "energy_above_hull_meV_per_atom": 0, "magnetic_order_without_4f_moments": "none"}, "notes_on_the_results": {"notes": ["In 10²¹ V/m², Vzz comes out as +6.17 (asymmetry 0.34) at Tb1 and −6.0 (asymmetry 0.14) at Tb2. That isn't given as a value, since the 4f electrons are frozen as a round shell, which leaves out their own gradient.", "By Löwdin's projections, S1's p orbital along the axis of Vzz holds 1.62 electrons, and the two across it 1.57 each on average; S2's p orbital along the axis of Vzz holds 1.57 electrons, and the two across it 1.60 each on average; S3's p orbital along the axis of Vzz holds 1.63 electrons, and the two across it 1.57 each on average. These counts move charge from anions to cations, so they compare only between sites with like neighbours, and to about 0.03 electron. In our tests an imbalance of under 0.2 electron followed the gradient poorly.", "The remaining notes are on the crystal's structure and ground state.", "At its size, the gap in r²SCAN is typically 20 to 40% too narrow, by our tests, and can be under half the real one."]}, "run_times": {"this_property": ["Our DFT code, r²SCAN single point with electric field gradients (20 atoms, 90 k-points): 21 s on 4 vCPUs (AMD EPYC).", "Our DFT code, r²SCAN single point (20 atoms, 90 k-points): 39 s on 4 vCPUs (AMD EPYC).", "Together these used 4.0 vCPU-minutes."]}}